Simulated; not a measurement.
{"fragment": "RhF6", "formula": "RhF6", "covered_by": "CH3*, 6 in the cell, or 5.9 a nm²", "face": "RhAl(110)", "about": "Part of a network of reactions for the thermal atomic layer deposition of RhAl on itself. The slab was cut from the crystal at rev-vdW-DF2's lattice (a = 2.990 Å), and is 6.4 Å thick, with its lowest 50% of atoms held and Al and Rh outermost. In rev-vdW-DF2 it had the lowest surface energy of 8 endings of 5 low-index faces that aren't polar, each in its smallest cell, at chemical potentials midway between those of the film's equilibria with its two neighbouring solids. In rev-vdW-DF2's tests of this slab with Cl, CO and an adatom, a finer k-mesh than the energies' moved an energy of adsorption by up to 0.04 eV (2.3%), a wider cell (where the site was the same) by 0.009 eV (0.5%), and more held layers by 0.06 eV (3.7%), where the percentages are of those energies' mean size.", "method": "Plane-wave PAW DFT in our DFT code. rev-vdW-DF2 made the structures and vibrations, from starts that learned potentials proposed, and r²SCAN+rVV10, optB88-vdW and RPBE are single points on those structures. optB88-vdW is close kin to rev-vdW-DF2, so their agreement shows little. RPBE has no dispersion, so it binds large fragments too weakly, to the slab and to each other. A star marks what is adsorbed. Energies are electronic, with no zero-point energy unless they say so. PET-MAD ran with D3 dispersion. The slab is Al32Rh32, with its lowest 32 atoms held, in a cell of 1.01 nm² by 25 Å, with a dipole correction. Its k-mesh is 2×2 shifted for structures and 3×3 for energies, which are extrapolated from a Gaussian smearing of 0.2 eV. Each energy had a search for lower electronic states. rev-vdW-DF2's also tested for a magnet, and the other methods have spin only where it found one. In a bond or a structure the slab's atoms are marked (s) and the layer's (l), and z is from the slab's highest atom under the layer alone. Atoms count as bonded within 1.22 times the sum of their covalent radii plus 0.1 Å, and hollows of different stacking aren't told apart. Wavenumbers are with the slab held still, so by the reduced mass the stretch of a bond to one of its atoms is too low, by up to about half where that atom is much the lighter. The layer is held still too, so the stretch of a heavy atom's bond to one of its light atoms can be several times too low. The layer's copies are spectators, and whatever the equation names is added to them. Every structure has that same count, which stay whole on the slab but are arranged anew, and its energy is taken against the layer alone, as its own search arranged it, which needn't be the lowest way. What is added can squeeze the spectators into the rest of a small cell, which can cost more than on a wide face at this coverage. Only a metal atom that is added, bare or in a complex, may bond to spectators, and not if one of its ligands is their like. Any other bond to one counts as another species, and so as another step. Whether such a layer would form, or last at a process's temperature, isn't tested here.", "the_layer_alone_in_rev-vdW-DF2": {"copies_by_their_bonds": {"C to 1 Rh": 4, "C to 1 Al and 1 Rh": 2}}, "known_errors": ["Against 9 binding energies of H, O and small molecules on Ru, Rh and Ir, derived from measurements, the mean absolute error was 0.33 eV (29% of the mean size) in rev-vdW-DF2, 0.49 (43%) in r²SCAN+rVV10, 0.33 (29%) in optB88-vdW and 0.29 (25%) in RPBE. In rev-vdW-DF2, all of them were too strong. RPBE's error is mostly that of NH₃ and two alkanes, which it binds too weakly or not at all. In rev-vdW-DF2, 7 differences between them of over 0.2 eV (0.61 on average) were 25% off, and 100% had the right sign. So rev-vdW-DF2 missed our pass mark (0.2 eV and 25%, with differences under 50% off and 85% right in sign). Trends between faces are barely tested. No measured case had a halogen, a precursor or a large ligand, or was on Mo or a compound.", "In all 26 whole reactions that were checked against tabulated enthalpies (of metal halides, carbonyls and RuO₄), all four methods put the way from the gaseous precursor to the film too far uphill, by a mean 1.6 to 1.9 eV a molecule (47% to 57% of the mean size). Their spread doesn't show this error, and how it's shared among the steps is unknown.", "That check is of clean faces. Among spectators only two values were checked, water's binding among O on Ru and CO's barrier to burning among O on Rh (with 0.44 of a layer, against the measured 0.5), and the mean absolute error was 0.18 eV (20% of the mean size) in rev-vdW-DF2, 0.33 (37%) in r²SCAN+rVV10, 0.18 (21%) in optB88-vdW and 0.27 (30%) in RPBE. These are too few for a pass.", "A lower arrangement may exist. A fragment that is no step's reactant has seldom had such a start.", "Of 161 random states and tops on covered faces, a search twice as long from another seed found one lower by over 0.1 eV for 29 (18%), by 1.12 eV at most, and only a higher one for 25. It found one for 1 of the 2 that had none.", "In 14 random cases with no spin in the narrower cells, VASP's r²SCAN+rVV10 gave the saddles' heights over their two ends within 0.008 eV of this program's on average (1.0% of their mean size), and 0.04 eV at worst."], "search": "The learned potential PET-MAD relaxed 56 starts, and then 72 changes to the lowest. The starts brought the free molecule down onto the layer or into a hole in it, or took its poses from the clean face, so a lower form may lie behind a barrier. One more had DFT's state on the clean face, held while the spectators settled. Some were set aside, as it broke up (23 starts). Another learned potential relaxed the lowest again. DFT relaxed 6 of the proposed structures.", "reaction": "RhF6(g) → RhF6*", "its_energy_eV": {"covered": {"rev-vdW-DF2": -6.81, "r²SCAN+rVV10": -7.73, "optB88-vdW": -7.14, "RPBE": -4.83, "range": "2.90 eV, 44% of their mean size (0.92 eV without RPBE)", "signs": "agree"}}, "entrance": "PET-MAD pressed the molecule through the layer onto the slab and lifted it off in several ways, and DFT relaxed only the highest point of the lowest one or two, with the height of its centre held and springs that keep its bonds from stretching far, which can raise it. A point whose layer then moved by over 0.8 Å is passed over, so the easiest way in may be lower. It lay 3.8 Å from the slab, and at -2.31 eV against the free molecule in rev-vdW-DF2. So no clear barrier over the gas was seen, but the potential may hide one further in. In rev-vdW-DF2 it takes 0.9 eV/Å to hold it there, so it's on a steep slope, and the top lies elsewhere. The layer moved by up to 0.3 Å in that relaxation, so a point further in may lie higher.", "in_rev-vdW-DF2": {"bonded": "Rh to 1 Rh; F to 1 Al (×3)", "bonds_to_the_slab_Å": {"Rh1–Rh(s)": [2.95], "F2–Al(s)": [1.78], "F4–Al(s)": [1.77], "F7–Al(s)": [1.78]}, "own_bonds_Å": {"Rh1–F2": 2.12, "Rh1–F3": 1.89, "Rh1–F4": 2.31, "Rh1–F5": 1.88, "Rh1–F6": 1.91, "Rh1–F7": 2.23}, "bader_charge_e": -2.54, "bader_charges_e": {"Rh1": 1.52, "F2": -0.81, "F3": -0.53, "F4": -0.83, "F5": -0.5, "F6": -0.57, "F7": -0.82}, "work_function_eV": {"the_layer_alone": 4.5, "with_it": 6.11}, "to_the_nearest_spectators_Å": ["F6–H(l) 2.07", "F4–H(l) 2.14", "F6–H(l) 2.19"], "structure_Å": "Rh1 0.00 0.00 2.67; F2 1.94 0.37 1.90; F3 0.27 1.61 3.61; F4 -1.34 1.62 1.70; F5 0.96 -1.07 3.87; F6 -1.72 -0.43 3.37; F7 -0.05 -2.07 1.82; Rh(s) -0.49 -0.09 -0.25; Al(s) 2.11 -0.04 0.18; Al(s) -1.39 2.33 0.07; Al(s) 0.39 -2.47 0.15; H(l) -3.34 0.15 2.20; H(l) -1.20 3.63 2.40; H(l) -2.58 -2.08 2.23"}, "notes": ["So that value says nothing of the layer's effect, and isn't given."], "doubts": ["Some of these results are doubtful; see the notes after them."], "notes_on_the_results": {"doubts": ["RhF6* has a pose 0.14 eV lower in rev-vdW-DF2 that counts as broken, though its Rh–F distance is only 2.53 Å, so its energy depends on where a bond is taken to end.", "In rev-vdW-DF2 3 of 6 starts of RhF6* didn't stay as they were. The lowest of those became RhF5* + F*, 0.14 eV below the given state, which may be short-lived.", "On PET-MAD 23 of 56 starts of RhF6* broke up, so it may split where it reaches the slab, as most of those starts put it in a ready hole in the layer. Its state is only the lowest that stayed whole."]}, "run_times": ["a search for a fragment's layers with the learned potential PET-MAD (120 atoms): 3,419 s on 16 vCPUs (AMD EPYC).", "anneals by molecular dynamics, and relaxations with a learned potential, and not DFT (88 atoms): 93 s on one shared H100.", "relaxations with a learned potential, and not DFT, 2 runs (88 to 95 atoms): 2 s each on one shared H100.", "rev-vdW-DF2 relaxation of a slab in our DFT code, 11 runs (88 to 95 atoms): 100 to 780 s each on 16 vCPUs (AMD EPYC, Intel Xeon).", "rev-vdW-DF2 single point on a slab in our DFT code, with a search for lower electronic states, 5 runs (88 to 95 atoms): 44 to 329 s each on 16 vCPUs (AMD EPYC, Intel Xeon).", "a search for a fragment's poses with the learned potential PET-MAD (71 atoms): 1,091 s on 16 vCPUs (AMD EPYC).", "a search for a fragment's poses among spectators with the learned potential PET-MAD (95 atoms): 1,145 s on 16 vCPUs (AMD EPYC).", "a search for spectators' places around a held fragment with the learned potential PET-MAD (95 atoms): 128 s on 16 vCPUs (AMD EPYC).", "r²SCAN+rVV10 single point on a slab in our DFT code, with a search for lower electronic states, 3 runs (88 to 95 atoms): 168 to 2,142 s each on 16 vCPUs (AMD EPYC, Intel Xeon).", "optB88-vdW single point on a slab in our DFT code, with a search for lower electronic states, 3 runs (88 to 95 atoms): 38 to 269 s each on 16 vCPUs (AMD EPYC, Intel Xeon).", "RPBE single point on a slab in our DFT code, with a search for lower electronic states, 3 runs (88 to 95 atoms): 41 to 203 s each on 16 vCPUs (Intel Xeon).", "rev-vdW-DF2 force constants of an adsorbate by finite differences in our DFT code, 2 runs (95 atoms): 246 to 355 s each on 16 vCPUs (Intel Xeon).", "rev-vdW-DF2 relaxation with a molecule's height held in our DFT code, with the learned potential PET-MAD choosing the steps, 2 runs (95 atoms): 337 to 342 s each on 16 vCPUs (Intel Xeon)."]}